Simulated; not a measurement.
{"material": "In₀.₃₁₂₅Al₀.₆₈₇₅N/GaN on ZnO(0001)", "family": "junctions of wurtzite nitrides and oxides", "design": {"substrate": "ZnO", "face": "0001", "first": "In0.3125Al0.6875N", "second": "GaN"}, "junction": "In₀.₃₁₂₅Al₀.₆₈₇₅N/GaN on ZnO(0001)", "substrate": "ZnO", "face": "0001", "method": "VASP 6.6.1, with our DFT code for larger cells. Each layer is strained to the substrate's lattice and relaxed in r²SCAN+rVV10. Its band edges are HSE06's, plus the shift that spin–orbit coupling gives the valence edge in r²SCAN. A superlattice of the two, relaxed in r²SCAN, lines them up. An alloy's conduction edge is the centre of its lowest unfolded valley. For the first layer, our DFT code then relaxed the small cell and several random ones of 256 atoms in r²SCAN+rVV10, under the same strain, and calculated their levels in HSE06. The random cells' mean edges take the place of the small cell's. They are lined up with that cell by the mean potential at their atoms. The two programs' energies are matched at the small cell's highest filled and lowest empty levels, and our DFT code's unfolded weights are scaled to match VASP's in the small cell. The superlattice, the spin–orbit shift and the structures that are shown are the small cell's.", "check_against_measurements": {"summary": "Against ten measured wurtzite junctions, all with GaN or ZnO as one side, changes in the barrier for holes were worse than predicting none. That comes from ScAlN on GaN, which missed a second-hand value (Jin et al., 2020, as quoted by Lonergan et al., 2026) by 0.79 eV. Our DFT code gives the same barrier within 0.01, and the cause is unchecked. Scandium was left out of these rules after that was seen. The other nine missed by 0.07 on average, where their measured barriers average only 0.11 and none is over 0.25, so they miss the bar too. Of four barriers for electrons, two came out at about half the measured value, and one at over twice it. Larger barriers are unchecked, and the gaps weren't scored.", "properties": {"barrier for electrons": {"bar": "missed, with only four measured junctions against the six needed, which were 0.18 eV off on barriers that average 0.33", "least_change_taken_as_resolved": "0.35 eV"}, "barrier for holes": {"bar": "missed, with an error in a change of 0.25 eV, or 0.09 without one junction with scandium, where predicting no change has 0.17 and the bar is half of that", "least_change_taken_as_resolved": "0.35 eV"}}, "failed": {"barrier for holes, counting one junction with scandium, which was then left out of the family": "an error in a change of 0.25 eV, against a bar of 0.09 and 0.17 for predicting no change"}}, "limits": "The atoms are at rest and the interfaces abrupt. Each layer is taken as coherent and uniform, whether or not it could be grown so. This method's gaps are mostly too small, by up to about 0.3 eV in cubic III–V compounds, 0.5 in cubic II–VI ones and 0.9 in ZnO, so it can close a narrow gap that is really open. On this polar face the layers' polarisation gives them fields. The barriers are the steps at the interfaces, without those. In the first layer, the small cell lines indium up in a chain, which tends to lift and split its top valence levels. That is why the edges are from larger cells. The splitting and the structures that are shown, the superlattice's too, have the chain, and aren't the random alloy's. The random cells' standard errors are only from the scatter between them, and their edges aren't known to have converged with their size. In the first layer, the highest level of some random cells is a tail state with little of Γ's weight, and their band itself lies lower. The line-up is the mean over two cuts of the alloy's cell, of which the first is shown. The check against measurements was made without the larger cells, so it doesn't test that step.", "definition": "A barrier is the step in energy that a carrier meets in passing from the first layer into the second, as the mean of the superlattice's two interfaces. For electrons it is the second layer's conduction edge less the first's, and for holes the first layer's valence edge less the second's.", "barriers_eV": {"HSE06": {"electrons": 0.086, "holes": -0.243}, "HSE06 with spin–orbit coupling": {"electrons": 0.086, "holes": -0.244}}, "alignment_as_calculated": "of type II, with electrons in the first layer and holes in the second, whose edges lie 2.95 eV apart, though its smaller barrier is near enough to zero for the method's error to change the type", "fields_along_0001_in_the_superlattices_layers_MV_per_cm": [0.2, 0.3], "first_layer": {"material": "In0.3125Al0.6875N", "cell": "one special quasirandom structure of 32 atoms, and 12 random cells of 256 for its edges", "unstrained_a_by_Vegards_law_A": 3.24, "mean_strain_in_plane_percent": -0.37, "strain_along_growth_axis_percent": 0.7, "mean_tensile_stress_in_plane_GPa": -0.7, "mean_bond_lengths_A": {"Al–N": 1.917, "In–N": 2.11}, "band_gap_eV": {"HSE06": 3.191, "HSE06 with spin–orbit coupling": 3.193}, "standard_errors_of_the_random_cells_mean_eV": {"valence_edge": 0.027, "conduction_edge": 0.011, "gap": 0.035}, "small_cells_HSE06_valleys_above_its_own_conduction_edge_eV": {"Γ": [0.0], "U": [2.06, 2.05, 2.06], "K": [2.68], "M": [2.93, 2.88, 2.93]}, "small_cells_r2SCAN_splitting_of_top_two_valence_bands_by_strain_and_its_low_symmetry_eV": 0.051, "small_cells_own_highest_level_above_the_valence_edge_eV": 0.248, "structure_before_relaxing": {"cell_A": [[6.456, 0.0, 0.0], [-3.228, 5.591, 0.0], [0.0, 0.0, 10.427]], "symbols": ["In", "N", "Al", "N", "In", "N", "Al", "N", "In", "N", "Al", "N", "Al", "N", "Al", "N", "Al", "N", "In", "N", "Al", "N", "Al", "N", "In", "N", "Al", "N", "Al", "N", "Al", "N"], "positions_A": [[0.0, 1.864, 1.303], [0.0, 1.864, 3.258], [1.614, 0.932, 3.91], [1.614, 0.932, 0.652], [0.0, 1.864, 6.517], [0.0, 1.864, 8.472], [1.614, 0.932, 9.124], [1.614, 0.932, 5.865], [-1.614, 4.659, 1.303], [-1.614, 4.659, 3.258], [0.0, 3.727, 3.91], [0.0, 3.727, 0.652], [-1.614, 4.659, 6.517], [-1.614, 4.659, 8.472], [0.0, 3.727, 9.124], [0.0, 3.727, 5.865], [3.228, 1.864, 1.303], [3.228, 1.864, 3.258], [4.842, 0.932, 3.91], [4.842, 0.932, 0.652], [3.228, 1.864, 6.517], [3.228, 1.864, 8.472], [4.842, 0.932, 9.124], [4.842, 0.932, 5.865], [1.614, 4.659, 1.303], [1.614, 4.659, 3.258], [3.228, 3.727, 3.91], [3.228, 3.727, 0.652], [1.614, 4.659, 6.517], [1.614, 4.659, 8.472], [3.228, 3.727, 9.124], [3.228, 3.727, 5.865]]}, "structure_after_relaxing": {"cell_A": [[6.456, 0.0, 0.0], [-3.228, 5.591, 0.0], [0.0, 0.0, 10.477]], "symbols": ["In", "N", "Al", "N", "In", "N", "Al", "N", "In", "N", "Al", "N", "Al", "N", "Al", "N", "Al", "N", "In", "N", "Al", "N", "Al", "N", "In", "N", "Al", "N", "Al", "N", "Al", "N"], "positions_A": [[0.012, 1.876, 1.272], [0.129, 1.949, 3.453], [1.653, 0.951, 3.967], [1.749, 0.984, 0.517], [0.044, 1.858, 6.575], [-0.0, 1.847, 8.701], [1.639, 0.924, 9.121], [1.778, 0.867, 5.858], [-1.638, 4.654, 1.337], [-1.622, 4.653, 3.501], [0.014, 3.747, 4.036], [-0.024, 3.758, 0.428], [-1.597, 4.671, 6.523], [-1.625, 4.669, 8.452], [-0.013, 3.743, 9.073], [0.014, 3.874, 5.919], [3.206, 1.881, 1.217], [3.091, 1.96, 3.17], [4.79, 0.948, 3.969], [4.699, 1.003, 0.54], [3.224, 1.855, 6.59], [3.209, 1.862, 8.478], [4.803, 0.931, 9.113], [4.718, 0.857, 6.086], [1.629, 4.636, 1.276], [1.62, 4.506, 3.417], [3.213, 3.701, 4.008], [3.241, 3.577, 0.461], [1.614, 4.649, 6.59], [1.618, 4.65, 8.503], [3.231, 3.708, 9.056], [3.232, 3.708, 5.948]]}}, "second_layer": {"material": "GaN", "cell": "four atoms", "unstrained_a_by_Vegards_law_A": 3.182, "mean_strain_in_plane_percent": 1.45, "strain_along_growth_axis_percent": -0.68, "mean_tensile_stress_in_plane_GPa": 6.2, "mean_bond_lengths_A": {"Ga–N": 1.961}, "band_gap_eV": {"HSE06": 3.035, "HSE06 with spin–orbit coupling": 3.036}, "HSE06_valleys_above_conduction_edge_eV": {"Γ": [0.0], "U": [2.31, 2.31, 2.31], "M": [3.06, 3.06, 3.06], "K": [3.4]}, "r2SCAN_splitting_of_top_two_valence_bands_eV": 0.08, "structure_before_relaxing": {"cell_A": [[3.228, 0.0, 0.0], [-1.614, 2.796, 0.0], [0.0, 0.0, 5.137]], "symbols": ["Ga", "N", "Ga", "N"], "positions_A": [[0.0, 1.864, 1.284], [0.0, 1.864, 3.21], [1.614, 0.932, 3.852], [1.614, 0.932, 0.642]]}, "structure_after_relaxing": {"cell_A": [[3.228, 0.0, 0.0], [-1.614, 2.796, 0.0], [0.0, 0.0, 5.146]], "symbols": ["Ga", "N", "Ga", "N"], "positions_A": [[0.0, 1.864, 1.273], [0.0, 1.864, 3.229], [1.614, 0.932, 3.846], [1.614, 0.932, 0.657]]}}, "superlattice_before_relaxing": {"cell_A": [[6.456, 0.0, 0.0], [-3.228, 5.591, 0.0], [0.0, 0.0, 31.152]], "symbols": ["In", "N", "Al", "N", "In", "N", "Al", "N", "In", "N", "Al", "N", "Al", "N", "Al", "N", "Al", "N", "In", "N", "Al", "N", "Al", "N", "In", "N", "Al", "N", "Al", "N", "Al", "N", "In", "N", "Al", "N", "In", "N", "Al", "N", "Al", "N", "In", "N", "In", "N", "Al", "N", "Ga", "N", "Ga", "N", "Ga", "N", "Ga", "N", "Ga", "N", "Ga", "N", "Ga", "N", "Ga", "N", "Ga", "N", "Ga", "N", "Ga", "N", "Ga", "N", "Ga", "N", "Ga", "N", "Ga", "N", "Ga", "N", "Ga", "N", "Ga", "N", "Ga", "N", "Ga", "N", "Ga", "N", "Ga", "N", "Ga", "N", "Ga", "N"], "positions_A": [[0.012, 1.876, 1.272], [0.129, 1.949, 3.453], [1.653, 0.951, 3.967], [1.749, 0.984, 0.517], [0.044, 1.858, 6.575], [-0.0, 1.847, 8.701], [1.639, 0.924, 9.121], [1.778, 0.867, 5.858], [-1.638, 4.654, 1.337], [-1.622, 4.653, 3.501], [0.014, 3.747, 4.036], [-0.024, 3.758, 0.428], [-1.597, 4.671, 6.523], [-1.625, 4.669, 8.452], [-0.013, 3.743, 9.073], [0.014, 3.874, 5.919], [3.206, 1.881, 1.217], [3.091, 1.96, 3.17], [4.79, 0.948, 3.969], [4.699, 1.003, 0.54], [3.224, 1.855, 6.59], [3.209, 1.862, 8.478], [4.803, 0.931, 9.113], [4.718, 0.857, 6.086], [1.629, 4.636, 1.276], [1.62, 4.506, 3.417], [3.213, 3.701, 4.008], [3.241, 3.577, 0.461], [1.614, 4.649, 6.59], [1.618, 4.65, 8.503], [3.231, 3.708, 9.056], [3.232, 3.708, 5.948], [0.012, 1.876, 11.749], [0.129, 1.949, 13.93], [1.653, 0.951, 14.444], [1.749, 0.984, 10.994], [-1.638, 4.654, 11.814], [-1.622, 4.653, 13.978], [0.014, 3.747, 14.513], [-0.024, 3.758, 10.905], [3.206, 1.881, 11.694], [3.091, 1.96, 13.647], [4.79, 0.948, 14.446], [4.699, 1.003, 11.017], [1.629, 4.636, 11.753], [1.62, 4.506, 13.894], [3.213, 3.701, 14.485], [3.241, 3.577, 10.938], [-0.0, 1.864, 16.989], [0.0, 1.864, 18.945], [1.614, 0.932, 19.561], [1.614, 0.932, 16.372], [-0.0, 1.864, 22.134], [0.0, 1.864, 24.09], [1.614, 0.932, 24.707], [1.614, 0.932, 21.518], [-0.0, 1.864, 27.28], [0.0, 1.864, 29.236], [1.614, 0.932, 29.853], [1.614, 0.932, 26.663], [-1.614, 4.659, 16.989], [-1.614, 4.659, 18.945], [-0.0, 3.727, 19.561], [-0.0, 3.727, 16.372], [-1.614, 4.659, 22.134], [-1.614, 4.659, 24.09], [-0.0, 3.727, 24.707], [-0.0, 3.727, 21.518], [-1.614, 4.659, 27.28], [-1.614, 4.659, 29.236], [-0.0, 3.727, 29.853], [-0.0, 3.727, 26.663], [3.228, 1.864, 16.989], [3.228, 1.864, 18.945], [4.842, 0.932, 19.561], [4.842, 0.932, 16.372], [3.228, 1.864, 22.134], [3.228, 1.864, 24.09], [4.842, 0.932, 24.707], [4.842, 0.932, 21.518], [3.228, 1.864, 27.28], [3.228, 1.864, 29.236], [4.842, 0.932, 29.853], [4.842, 0.932, 26.663], [1.614, 4.659, 16.989], [1.614, 4.659, 18.945], [3.228, 3.727, 19.561], [3.228, 3.727, 16.372], [1.614, 4.659, 22.134], [1.614, 4.659, 24.09], [3.228, 3.727, 24.707], [3.228, 3.727, 21.518], [1.614, 4.659, 27.28], [1.614, 4.659, 29.236], [3.228, 3.727, 29.853], [3.228, 3.727, 26.663]]}, "superlattice_after_relaxing": {"cell_A": [[6.456, 0.0, 0.0], [-3.228, 5.591, 0.0], [0.0, 0.0, 31.152]], "symbols": ["In", "N", "Al", "N", "In", "N", "Al", "N", "In", "N", "Al", "N", "Al", "N", "Al", "N", "Al", "N", "In", "N", "Al", "N", "Al", "N", "In", "N", "Al", "N", "Al", "N", "Al", "N", "In", "N", "Al", "N", "In", "N", "Al", "N", "Al", "N", "In", "N", "In", "N", "Al", "N", "Ga", "N", "Ga", "N", "Ga", "N", "Ga", "N", "Ga", "N", "Ga", "N", "Ga", "N", "Ga", "N", "Ga", "N", "Ga", "N", "Ga", "N", "Ga", "N", "Ga", "N", "Ga", "N", "Ga", "N", "Ga", "N", "Ga", "N", "Ga", "N", "Ga", "N", "Ga", "N", "Ga", "N", "Ga", "N", "Ga", "N", "Ga", "N"], "positions_A": [[0.02, 1.869, 1.367], [0.128, 1.944, 3.53], [1.653, 0.942, 4.017], [1.744, 0.995, 0.584], [0.043, 1.855, 6.594], [-0.004, 1.848, 8.714], [1.637, 0.925, 9.122], [1.779, 0.862, 5.896], [-1.622, 4.656, 1.377], [-1.621, 4.649, 3.543], [0.01, 3.747, 4.085], [-0.015, 3.728, 0.492], [-1.6, 4.668, 6.551], [-1.631, 4.669, 8.466], [-0.016, 3.746, 9.072], [0.012, 3.874, 5.958], [3.205, 1.878, 1.286], [3.085, 1.952, 3.226], [4.783, 0.94, 4.011], [4.71, 1.012, 0.634], [3.223, 1.855, 6.615], [3.205, 1.866, 8.491], [4.796, 0.931, 9.114], [4.715, 0.855, 6.121], [1.623, 4.636, 1.33], [1.615, 4.5, 3.467], [3.211, 3.698, 4.046], [3.241, 3.574, 0.566], [1.613, 4.647, 6.614], [1.617, 4.65, 8.516], [3.228, 3.71, 9.068], [3.23, 3.706, 5.976], [0.006, 1.877, 11.703], [0.124, 1.954, 13.857], [1.625, 0.971, 14.416], [1.751, 0.985, 10.984], [-1.637, 4.662, 11.806], [-1.618, 4.667, 13.963], [0.008, 3.726, 14.474], [-0.029, 3.769, 10.896], [3.201, 1.882, 11.686], [3.086, 1.957, 13.634], [4.805, 0.966, 14.421], [4.687, 1.004, 11.007], [1.62, 4.642, 11.744], [1.607, 4.518, 13.881], [3.21, 3.708, 14.429], [3.237, 3.582, 10.945], [0.028, 1.874, 17.011], [0.017, 1.869, 18.957], [1.616, 0.928, 19.572], [1.634, 0.948, 16.322], [-0.0, 1.865, 22.117], [0.001, 1.866, 24.065], [1.614, 0.932, 24.672], [1.616, 0.928, 21.517], [-0.001, 1.854, 27.243], [-0.003, 1.846, 29.197], [1.631, 0.936, 29.798], [1.612, 0.932, 26.619], [-1.614, 4.666, 16.96], [-1.614, 4.663, 18.924], [-0.001, 3.731, 19.559], [0.004, 3.728, 16.36], [-1.61, 4.658, 22.127], [-1.611, 4.657, 24.073], [0.003, 3.726, 24.686], [-0.001, 3.73, 21.507], [-1.62, 4.662, 27.231], [-1.625, 4.665, 29.18], [-0.006, 3.726, 29.752], [0.002, 3.725, 26.64], [3.216, 1.874, 17.038], [3.221, 1.871, 18.975], [4.849, 0.931, 19.544], [4.843, 0.936, 16.536], [3.233, 1.862, 22.116], [3.23, 1.863, 24.065], [4.845, 0.93, 24.673], [4.846, 0.931, 21.5], [3.23, 1.86, 27.218], [3.23, 1.858, 29.156], [4.823, 0.944, 29.824], [4.845, 0.929, 26.619], [1.622, 4.637, 17.01], [1.62, 4.647, 18.957], [3.235, 3.733, 19.571], [3.23, 3.709, 16.329], [1.614, 4.661, 22.117], [1.613, 4.658, 24.066], [3.227, 3.727, 24.673], [3.233, 3.73, 21.516], [1.62, 4.664, 27.244], [1.624, 4.669, 29.2], [3.234, 3.706, 29.789], [3.226, 3.727, 26.621]]}, "run_times": ["r²SCAN+rVV10 relaxation of the 32-atom cell in our DFT code (32 atoms): 16 s on 16 vCPUs (AMD EPYC).", "HSE06 levels of the 32-atom cell in our DFT code (32 atoms): 28 s on 16 vCPUs (AMD EPYC).", "r²SCAN+rVV10 relaxation of a random cell of 256 atoms in our DFT code, 12 runs (256 atoms): 103 to 207 s each on 32 vCPUs (AMD EPYC, Intel Xeon).", "HSE06 levels of a random cell of 256 atoms in our DFT code, 12 runs (256 atoms): 11 to 21 s each on one H200."]}